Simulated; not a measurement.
{"formula": "KCrF3", "space_group": "P4/mmm", "property": "altermagnetism and spin splitting", "method": {"name": "r²SCAN+U (U = 1 eV on Cr)", "program": "dft", "known_error": "Its classing of a given order agreed with a second analysis for all 137 antiferromagnets in our tests, so it is as sure as the calculated order and structure."}, "notes": ["The remaining notes are on the crystal's structure and ground state.", "A measured crystal that otherwise matches it is reported with a distortion to a lower symmetry, which the calculated one lacks.", "In our tests on five chlorides and bromides, the gap in r²SCAN with a U was up to 1.5 eV too narrow. We have tested no fluoride, whose gap may be several eV too narrow.", "r²SCAN+U can choose the wrong magnetic order, or give one to a crystal that really has none."], "caution": "The crystal's structure or ground state is in some doubt; see the notes after the results.", "values": {"is_altermagnet": false, "largest_spin_moment_within_a_sphere_μB": 3.12}, "measured": ["Measured on KCrF3 (monoclinic perovskite (I112/m), C2/m): ordered moment 3.34 μB (for Cr, 10 K, neutron powder diffraction).", "Measured on KCrF3 (C2/m): ordered moment 3.34 μB (for Cr, at 10 K, by neutron diffraction, on a polycrystal)."], "structure": {"cell": {"a": 3.988, "c": 4.566}, "sites": [["K", "1a", 0, 0, 0], ["Cr", "1d", 0.5, 0.5, 0.5], ["F", "1c", 0.5, 0.5, 0], ["F", "2e", 0, 0.5, 0.5]], "relaxed_in": "r²SCAN+U (U = 1 eV on Cr)", "starting_structure": "a calculated one from the Materials Project"}, "ground_state": {"method": "r²SCAN+U", "program": "dft", "energy_above_hull_meV_per_atom": 76, "magnetic_order": "antiferromagnetic"}, "notes_on_the_results": {"notes": ["In the calculated order, spins are opposed in all of the Cr–Cr pairs at 3.99 Å and in all at 4.57 Å. The real crystal's pattern can be another.", "It isn't an altermagnet, since a translation takes one spin's atoms to the other's, which makes the two spins' bands the same at every k-point. None of the orders that were searched is one.", "The remaining notes are on the crystal's structure and ground state.", "Another structure of this formula, a measured one (COD 4124106) in space group C2/m, lies 33 meV per atom below the crystal.", "The lowest calculated mixture of competing phases rests on the fitted energy of Cr, with which that metal's compounds are usually off by 0.1 eV for each of its atoms, and seldom by over 0.3. Alloys and other metal-rich compounds of Cr are left out in r²SCAN+U, and one of them might lower the mixture.", "In rougher runs, whose k-points may differ, another magnetic order lies only 1.5 meV per Cr above the one that is given, and has a gap in r²SCAN+U that is about 0.4 eV narrower."]}}